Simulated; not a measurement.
{"step": "Ga–O + HF → Ga–F + H–O", "site": "one of the stack's own Ga–O bonds", "place": "2.2 Å into the amorphous InGa₃Zn₂O₈ from interface 1, amorphous InGa₃Zn₂O₈ under amorphous HfO₂", "stack": "amorphous HfO₂ on amorphous InGa₃Zn₂O₈", "series": ["the reactions of one bond (at Ga21–O227, one of the stack's own Ga–O bonds) in a stack of amorphous HfO₂ on amorphous InGa₃Zn₂O₈, by the reagent", "the step X–Y + HF → X–F + H–Y (X and Y are the bond's own atoms), at the bonds of one interface in a stack of amorphous HfO₂ on amorphous InGa₃Zn₂O₈, at interface 1, amorphous InGa₃Zn₂O₈ under amorphous HfO₂"], "model": "The clean cell has 260 atoms and is 11.0 × 11.0 Å in the plane. It repeats 14 Å of amorphous InGa₃Zn₂O₈ and 12 Å of amorphous HfO₂, with no vacuum. The periodic stack has 14 Å of amorphous InGa₃Zn₂O₈ and 12 Å of amorphous HfO₂, with two abrupt interfaces and no hydrogen. Both glasses were melted and quenched together, with walls to keep their cations from mixing, on the learned potential NEP89, and then annealed on the learned potential PET-MAD, while a restraint kept the layers from polarising along the normal. This one was chosen from 8 that r²SCAN relaxed, by their energies, gaps, built-in fields and odd coordinations. It was quenched as InGaZnO₄, and Ga then replaced half of the In, evenly in depth and on the sites with fewer neighbours. r²SCAN aged it by keeping whichever of 601 local disturbances lowered it, and relaxed its atoms and its period at a fixed area. The glass rearranged on that replacement, with atoms moving by up to 2.3 Å, so a site may have other neighbours than in the InGaZnO₄ stack. It is one model of many possible local structures.", "method": "Plane-wave PAW DFT in our DFT code, with waves that fade out about a cutoff of 510 eV and end at 561, the one k-point (¼, ¼, ¼) and 0.01 eV of Gaussian smearing. A model of springs sketched routes for this step, with its possible partners and the sides from which they meet. PET-MAD and another learned potential followed those, and proposed 3 routes. The meta-GGA r²SCAN took a single point at each one's top, and relaxed the ends of each, with all atoms free in a fixed lattice. It ran a climbing-image nudged elastic band of five inner images on 1 of them. The screened hybrid HSE06 then relaxed that route's ends and band again. The values in the double range-separated hybrid HISS are single points on HSE06's structures. The values in r²SCAN+rVV10 and the GGA RPBE are single points on r²SCAN's structures. The periodic images of each stage's fitted dipole are removed by this study's own model of layered dielectrics. Every functional's start, top and end were solved with a search for lower electronic states. This is one step at one site of one model, and another mechanism can be lower. The energies have no vibrations, tunnelling or temperature.", "known_errors": "Against 10 measured activation energies of H₂'s reaction with dangling bonds and of the H's loss, with zero-point terms, HSE06 was 0.35 eV off on average (16% of their size). That missed our marks, but beat predicting no change between like cases. The others' mean misses were: HISS 0.36 eV (17%), r²SCAN 0.39 eV (18%). At the Si and Ge of a channel, its barriers counted from H₂ in the gas were on average 0.33 eV too low (21%), and its energies to free an H atom 0.48 eV too high (18%). Some of the measured barriers count from H₂ dissolved in the oxide, which could move that first error by 0.1 eV (6%) either way. Those are all in Si, SiGe, SiC or SiO₂, and no other material's, passivant's or step's energy was checked. In 162 cases drawn at random, a wider search from another seed found a top over 0.1 eV lower in r²SCAN for 11, by up to 1.05 eV (65% of its barrier). In 124 cases, VASP's r²SCAN barrier on the same structures differed by 0.01 eV on average (0.9%).", "notes": ["In HSE06 and r²SCAN the step between the relaxed ends differs from its name, as O113–H262 also breaks.", "In HSE06 no part of the molecule ends on the bond's own Ga21.", "In HSE06 and r²SCAN the program warned that an end may lie above its minimum, which would make the barrier from it too low.", "In HSE06 the path passes a well of at least 0.68 eV, so it is more than one step, and only one of its tops was climbed.", "In HSE06 the path dips at least 0.17 eV under its start on that side of the top, so the barrier from that dip is higher.", "In HSE06 the path dips at least 0.15 eV under its end on that side of the top, so the barrier from that dip is higher.", "In r²SCAN the path from the start has to climb at least 1.24 eV out of a well past the top, which is more than its barrier. So no rate is given that way.", "In r²SCAN the path passes a well of at least 1.24 eV, so it is more than one step, and only one of its tops was climbed.", "In r²SCAN the path dips at least 0.21 eV under its start on that side of the top, so the barrier from that dip is higher.", "In r²SCAN the path dips at least 0.82 eV under its end on that side of the top, so the barrier from that dip is higher.", "In r²SCAN another route's end, with the products placed otherwise, lies 0.82 eV under this one's, so the barrier from there is that much higher.", "The two paths differ in whether Ga21–F261 changes, so some of the functionals' spread may come from that."], "conventions": "The reaction energy is the end's less the start's. Each is this route's own local minimum, with the reactants or the products side by side, and their lowest form can lie well under it. Atoms keep their numbers in the clean stack, but for added ones and the site's own H, which follow those, and z runs across the layers. Each near atom is given in one periodic image, so a bond may cross the cell's edge. An IAO charge is an atom's charge in our DFT code's intrinsic atomic orbitals.", "bonds_in_HSE06": {"broken": ["Ga21–O227", "Zn57–F261", "O113–H262", "F261–H262"], "formed": ["Ga12–F261", "Ga20–F261", "O227–H262"]}, "barrier_eV": {"HSE06": 0.79, "HISS": 0.72, "r²SCAN": 0.8, "r²SCAN+rVV10": 0.82, "RPBE": 1.06}, "reverse_barrier_eV": {"HSE06": 0.58, "HISS": 0.55, "r²SCAN": 0.6, "r²SCAN+rVV10": 0.61, "RPBE": 0.66}, "reaction_energy_eV": {"HSE06": 0.21, "HISS": 0.16, "r²SCAN": 0.2, "r²SCAN+rVV10": 0.21, "RPBE": 0.4}, "eV over the neutral site alone and HF in the gas": {"start": {"HSE06": -0.05, "HISS": -0.2, "r²SCAN": -0.3, "r²SCAN+rVV10": -0.51, "RPBE": 0.61}, "top": {"HSE06": 0.74, "HISS": 0.52, "r²SCAN": 0.5, "r²SCAN+rVV10": 0.31, "RPBE": 1.67}, "end": {"HSE06": 0.16, "HISS": -0.03, "r²SCAN": -0.09, "r²SCAN+rVV10": -0.3, "RPBE": 1.0}}, "agreement_of_the_functionals": {"spread_of_the_barrier": "0.34 eV, or 43% of HSE06's barrier", "all_give_the_reaction_energy_one_sign": true}, "paths": {"HSE06": {"distance_along_it_angstrom": [0.0, 1.92, 2.88, 4.49, 6.65, 8.55, 11.23], "uncorrected_energy_eV": [0.0, 0.28, 0.5, -0.17, 0.79, 0.05, 0.21], "lengths_angstrom": {"Ga12–F261": [2.85, 2.88, 2.91, 2.81, 1.94, 1.99, 1.93], "Ga20–F261": [5.04, 5.06, 5.08, 4.79, 3.3, 1.93, 2.02], "Ga21–O227": [1.99, 1.99, 2.03, 2.44, 3.09, 3.04, 2.89], "Ga21–F261": [3.58, 3.57, 3.65, 3.89, 3.17, 2.61, 2.23], "Zn57–F261": [1.99, 2.27, 2.3, 2.06, 2.32, 3.07, 3.06], "O113–H262": [1.05, 2.75, 3.33, 4.04, 3.64, 3.98, 5.68], "O227–H262": [3.53, 3.16, 2.31, 0.99, 0.98, 0.97, 1.0], "F261–H262": [1.29, 0.97, 0.93, 1.66, 1.94, 1.86, 2.86]}}, "r²SCAN": {"distance_along_it_angstrom": [0.0, 2.41, 4.66, 7.2, 8.97, 11.0, 13.03], "uncorrected_energy_eV": [0.0, -0.03, -0.21, 0.8, -0.62, 0.62, 0.2], "lengths_angstrom": {"Ga12–F261": [2.79, 2.92, 2.94, 1.95, 1.97, 2.0, 1.94], "Ga20–F261": [5.0, 5.15, 4.96, 3.31, 1.99, 1.94, 2.03], "Ga21–O227": [1.97, 1.99, 2.33, 3.06, 3.13, 2.97, 2.9], "Ga21–F261": [3.54, 3.74, 3.86, 3.15, 2.22, 2.58, 2.18], "Zn57–F261": [2.0, 2.04, 2.07, 2.31, 3.11, 3.07, 3.07], "O113–H262": [1.06, 3.24, 3.91, 3.64, 3.46, 4.64, 5.7], "O227–H262": [3.53, 3.07, 1.01, 0.99, 1.0, 0.96, 1.01], "F261–H262": [1.29, 1.35, 1.53, 1.95, 2.28, 1.86, 2.88]}}}, "hydrogen's_vibrations_in_r²SCAN": {"moving_atoms_with_all_others_held": ["H262"], "harmonic_modes_per_cm": {"start": [1170, 1269, 2067], "top": [894, 1141, 3145], "end": [872, 1349, 2769]}, "note": "The top's unstable mode needs atoms that are held here, so it isn't among these, and the top's zero-point term keeps a mode too many.", "zero_point_energy_to_add_eV": {"barrier": {"H": 0.042, "D": 0.03}, "reverse_barrier": {"H": 0.012, "D": 0.008}, "reaction_energy": {"H": 0.03, "D": 0.021}}}, "electrons_in_HSE06": {"gap of amorphous InGa₃Zn₂O₈, eV": 2.86, "start": {"iao_charges": {"F261": -0.66, "H262": 0.38, "Ga21": 1.02, "O227": -0.79}}, "top": {"iao_charges": {"F261": -0.56, "H262": 0.39, "Ga21": 1.03, "O227": -0.78}}, "end": {"iao_charges": {"F261": -0.46, "H262": 0.36, "Ga21": 1.05, "O227": -0.75}}}, "ends_in_HSE06": {"start": [{"atom": "F261", "bonds_angstrom": {"H262": 1.288, "Zn57": 1.993}, "bond_angles_degrees": [108.7]}, {"atom": "H262", "bonds_angstrom": {"O113": 1.052, "F261": 1.288}, "bond_angles_degrees": [166.6]}, {"atom": "Ga21", "bonds_angstrom": {"O85": 1.804, "O197": 1.913, "O251": 1.93, "O213": 1.972, "O227": 1.985}}, {"atom": "O227", "bonds_angstrom": {"Ga12": 1.788, "Ga21": 1.985, "In26": 2.064}, "bond_angles_degrees": [99.8, 120.9, 137.6]}], "end": [{"atom": "F261", "bonds_angstrom": {"Ga12": 1.927, "Ga20": 2.018}, "bond_angles_degrees": [99.6]}, {"atom": "H262", "bonds_angstrom": {"O227": 0.998}}, {"atom": "Ga21", "bonds_angstrom": {"O85": 1.806, "O213": 1.881, "O197": 1.886, "O251": 1.924}, "bond_angles_degrees": [86.8, 96.1, 101.2, 103.6, 106.6, 153.2]}, {"atom": "O227", "bonds_angstrom": {"H262": 0.998, "Ga12": 1.894, "In26": 2.029}, "bond_angles_degrees": [95.1, 114.1, 150.7]}]}, "near_atoms_in_HSE06_angstrom": {"start": {"H262": [1.14, -1.85, 1.56], "O227": [0.4, 0.43, -1.02], "O85": [-0.22, 1.87, 1.27], "F261": [0.42, -0.84, 1.22], "Ga12": [1.76, -0.69, -1.29], "In26": [-1.46, 0.06, -1.83], "Ga21": [0.14, 2.31, -0.44], "Zn41": [-2.08, 1.46, 1.11], "Zn51": [-0.48, -3.1, -0.47], "O251": [-1.39, 2.27, -1.61], "Zn57": [0.99, 0.75, 2.28], "O257": [-1.62, -2.71, 0.94], "O196": [1.06, -2.37, -1.61], "O197": [1.17, 2.84, -1.96], "O112": [2.45, 0.31, -2.8], "O113": [1.92, -2.51, 1.83], "O212": [3.18, -1.3, -0.29], "O95": [-1.77, -1.93, -2.48], "O211": [-0.36, 1.11, -3.85], "O117": [-0.3, -1.75, 3.69], "O237": [2.88, 0.75, 1.48], "Hf144": [3.55, -1.14, 1.91], "Ga20": [2.94, 2.07, -2.03], "Ga29": [-0.34, 2.87, -3.23], "O213": [-0.15, 4.19, 0.11], "O193": [2.46, -0.91, 3.69], "In23": [2.59, -3.5, -0.05], "O82": [3.29, 2.93, -0.19], "O114": [0.7, -4.45, 0.41], "Ga8": [1.35, 0.06, -4.39], "Hf178": [1.56, -2.77, 3.97], "Ga15": [4.37, 1.38, 0.48], "O218": [4.59, 1.2, -1.41], "O119": [0.17, -1.37, -4.75]}, "top, those over 0.1 Å from the start": {"H262": [0.0, 0.0, 0.0], "O227": [0.01, -0.52, -0.83], "O85": [-0.1, 1.45, 1.07], "F261": [1.89, 0.03, 0.45], "Ga12": [1.86, -0.86, -1.27], "In26": [-1.63, 0.05, -1.95], "Ga21": [0.1, 2.52, -0.35], "Zn51": [-0.29, -2.92, -0.38], "O251": [-1.31, 2.17, -1.56], "Zn57": [1.35, 1.09, 2.44], "O257": [-1.46, -2.47, 1.01], "O196": [1.3, -2.59, -1.67], "O197": [1.16, 2.59, -1.87], "O112": [2.34, 0.23, -2.72], "O113": [2.07, -2.4, 1.79], "O212": [3.4, -1.46, -0.42], "O95": [-1.81, -1.94, -2.66], "O211": [-0.38, 0.96, -3.79], "O117": [-0.43, -1.55, 3.61], "O237": [3.28, 1.2, 1.9], "Hf144": [3.51, -0.94, 1.77], "Ga29": [-0.31, 2.73, -3.21], "O193": [2.34, -0.62, 3.57], "In23": [2.71, -3.5, 0.09], "Ga8": [1.37, -0.06, -4.38], "Hf178": [1.42, -2.45, 3.75], "Ga15": [4.54, 1.52, 0.49], "O119": [0.22, -1.47, -4.8]}, "end, those over 0.1 Å from the start": {"H262": [0.17, 0.46, -2.75], "O227": [0.17, -0.16, -1.96], "O85": [-0.09, 1.29, 1.0], "F261": [1.96, 0.94, -0.57], "Ga12": [1.89, -0.77, -1.46], "In26": [-1.83, -0.06, -1.65], "Zn41": [-1.99, 1.48, 1.2], "O251": [-1.34, 2.08, -1.6], "Zn57": [1.23, 0.94, 2.4], "O257": [-1.51, -2.46, 0.99], "O196": [1.17, -2.51, -1.48], "O112": [2.56, 0.22, -2.96], "O113": [1.97, -2.41, 1.82], "O95": [-1.91, -2.04, -2.45], "O211": [-0.21, 1.2, -4.08], "O117": [-0.35, -1.59, 3.64], "O237": [3.04, 0.85, 1.67], "O213": [-0.06, 4.06, 0.15], "O193": [2.41, -0.74, 3.68], "In23": [2.55, -3.45, 0.05], "O82": [3.42, 3.0, -0.16], "O114": [0.6, -4.55, 0.52], "Ga8": [1.54, -0.06, -4.57], "Hf178": [1.47, -2.58, 3.84]}}, "run_times": ["r²SCAN relaxation in our DFT code (260 atoms): 227 s on 16 vCPUs (AMD EPYC).", "r²SCAN single point with a search for lower states in our DFT code, 4 runs (260 to 262 atoms): 179 to 261 s each on 32 vCPUs (AMD EPYC, Intel Xeon).", "sketches of the reaction's routes from a model of springs: 5 s on 2 vCPUs (AMD EPYC).", "searches for saddles and their ends with a learned potential, and not DFT (262 atoms): 39 s on one shared H100.", "r²SCAN single point in our DFT code, 3 runs (262 atoms): 92 to 163 s each on 16 vCPUs (AMD EPYC, Intel Xeon).", "r²SCAN relaxation of a reaction's end in our DFT code, 8 runs (262 atoms): 165 to 387 s each on 16 vCPUs (AMD EPYC, Intel Xeon).", "search of the reaction's routes with the learned potential PET-MAD (262 atoms): 860 s on 16 vCPUs (AMD EPYC).", "r²SCAN elastic band in our DFT code (262 atoms): 1,002 s on 32 vCPUs (AMD EPYC).", "HSE06 relaxation in our DFT code (260 atoms): 405 s on 32 vCPUs (AMD EPYC).", "HSE06 single point with a search for lower states in our DFT code (260 atoms): 1,134 s on 32 vCPUs (AMD EPYC).", "HSE06 relaxation of a reaction's end in our DFT code, 2 runs (262 atoms): 24 to 27 s each on one H200.", "HSE06 elastic band in our DFT code (262 atoms): 172 s on one H200.", "HSE06 single point with a search for lower states in our DFT code, 3 runs (262 atoms): 66 to 72 s each on one H200.", "HISS single point with a search for lower states in our DFT code, 3 runs (262 atoms): 77 to 94 s each on one H200.", "HISS single point with a search for lower states in our DFT code (260 atoms): 1,857 s on 32 vCPUs (Intel Xeon).", "RPBE single point with a search for lower states in our DFT code, 4 runs (260 to 262 atoms): 107 to 135 s each on 32 vCPUs (AMD EPYC, Intel Xeon).", "r²SCAN+rVV10 single point with a search for lower states in our DFT code, 4 runs (260 to 262 atoms): 115 to 167 s each on 32 vCPUs (AMD EPYC, Intel Xeon).", "r²SCAN displacements of hydrogen in our DFT code, 3 runs (262 atoms): 236 to 618 s each on 16 vCPUs (AMD EPYC, Intel Xeon)."]}